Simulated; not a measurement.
{"formula": "Y2InP", "space_group": "R-3m", "property": "electric field gradients and quadrupole couplings", "method": {"name": "r²SCAN+rVV10", "program": "dft", "known_error": "In our tests on 74 crystals, 83 quadrupole couplings of various elements lay typically 10% from the measured ones, and within 25% four times in five, though small ones can be far off."}, "notes": ["The gradients are for atoms at rest. Vzz is the tensor's principal value of largest size. A coupling is the size of eQVzz/h, for the isotope's tabulated quadrupole moment Q (Stone, IAEA, INDC(NDS)-0833, 2021).", "Spin–orbit coupling is left out, which can move the gradients at and beside In. In our tests it moved some heavy elements' by next to nothing, and Bi's in Bi₂Se₃ by over half."], "caution": "Some of these results are doubtful; see the notes after them.", "values": {"sites": {"Y": {"Vzz_1e21_V_per_m2": 1.02, "asymmetry": 0.0}, "In": {"Vzz_1e21_V_per_m2": -27.3, "asymmetry": 0.0, "Vzz_axis": "along c", "isotope": "115In", "quadrupole_coupling_size_MHz": 510, "highest_NQR_line_MHz": 84.9}, "P": {"Vzz_1e21_V_per_m2": 0.5, "asymmetry": 0.0}}}, "structure": {"cell": {"a": 3.904, "c": 23.641}, "sites": [["Y", "6c", 0, 0, 0.2347], ["In", "3a", 0, 0, 0], ["P", "3b", 0, 0, 0.5]], "relaxed_in": "r²SCAN+rVV10", "starting_structure": "a calculated one from the Alexandria database"}, "ground_state": {"method": "r²SCAN+rVV10", "program": "dft", "energy_above_hull_meV_per_atom": 76, "magnetic_order": "none"}, "notes_on_the_results": {"notes": ["By Löwdin's projections, In's p orbital along the axis of Vzz holds 1.05 electrons, and the two across it 0.64 each on average. These counts move charge from anions to cations, so they compare only between sites with like neighbours, and to about 0.03 electron. In our tests such counts followed large changes of a gradient, but not always those of about 10%.", "At Y and P, a coarser mesh of k-points may change the gradient by up to a quarter, or by 0.04 × 10²¹ V/m² where it is small."]}, "run_times": {"this_property": ["r²SCAN+rVV10 single point with electric field gradients, 2 runs (4 atoms): 9 s (4,624 k-points) and 15 s (10,800 k-points) on 16 vCPUs (AMD EPYC).", "r²SCAN+rVV10 single point (4 atoms, 2,646 k-points): 29 s on 4 vCPUs (AMD EPYC).", "Together these used 8.3 vCPU-minutes."]}}